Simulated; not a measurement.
{"formula": "Cs3La2TbTe6", "space_group": "C2/m", "property": "refractive index and optical absorption", "method": {"name": "r²SCAN+rVV10 by independent particles, moved to HSE06's gap, without excitons, local fields, phonons or spin–orbit coupling", "program": "our DFT code", "known_error": "We have no test with 4f electrons held in the core, and in our tests on 54 other crystals with direct gaps over 1.2 eV, it missed the refractive index measured below the gap by 3% on average."}, "notes": ["The onsets share the error of HSE06's gap. In our tests on six semiconductors with 4f electrons in the core, HSE06's gap was narrower than the measured one, mostly an edge of absorption, by 0.35 eV on average and by up to 0.6.", "Coordinates of k are in the reciprocal axes of the conventional cell.", "The remaining notes are on the crystal's structure and ground state.", "Tb is calculated as trivalent, with its 4f electrons held in the core, so their moment and levels are left out. Its PAW file is pslibrary's, regenerated with an added f projector that was set by agreement with VASP.", "The gap in r²SCAN+rVV10 is typically 20 to 30% too narrow, by our tests.", "With spin–orbit coupling a gap in r²SCAN+rVV10 is usually too narrow, so it needn't be nearer the real one than the gap without.", "The ground state's values with spin–orbit coupling are our DFT code's without it, plus the changes that VASP finds in r²SCAN, since our DFT code can't add it with our PAW files that hold 4f electrons in the core."], "caution": "Some of these results are doubtful; see the notes after them.", "structure": {"cell": {"a": 8.063, "b": 13.965, "c": 9.257, "beta": 106.89}, "sites": [["Cs", "2a", 0, 0, 0], ["Cs", "4g", 0, 0.3299, 0], ["La", "4h", 0, 0.1663, 0.5], ["Tb", "2d", 0, 0.5, 0.5], ["Te", "4i", 0.2434, 0, 0.6975], ["Te", "8j", 0.2265, 0.3387, 0.6958]], "relaxed_in": "r²SCAN+rVV10", "starting_structure": "a calculated one from the Alexandria database"}, "values": {"refractive_index_at_long_wavelengths": 2.43, "electronic_permittivity": 5.88, "refractive_index_at_589_nm": 2.71, "refractive_index_at_589_nm_by_polarisation": {"perpendicular to the ab plane": 2.57, "along b": 2.77, "along a": 2.77}, "birefringence_at_long_wavelengths": 0.114, "birefringence_at_589_nm": 0.206, "abbe_number": null, "onset_of_direct_absorption_at_1_per_μm_eV": 2.69, "onset_above_band_gap_eV": 0.59, "onset_of_direct_absorption_at_10_per_μm_eV": 2.8, "direct_absorption_at_589_nm_per_μm": 0, "efficiency_of_an_ideal_solar_cell_0.5_μm_thick_by_direct_absorption_percent": 6.9}, "ground_state": {"method": "r²SCAN+rVV10", "program": "our DFT code", "energy_above_hull_meV_per_atom": 4, "magnetic_order_without_4f_moments": "none"}, "notes_on_the_results": {"notes": ["Every transition is moved up by 0.38 eV, which makes the least direct gap 2.53 eV, as in HSE06. The band gap in HSE06 is 2.10 eV, and without phonons nothing is absorbed between the two.", "The transition across r²SCAN+rVV10's least direct gap, at a point near k = (0.5, 0.34, −0.46), is forbidden or nearly so: its Kane energy 2|p|²/m is under 0.01 eV. The first transition at that point whose mean Kane energy is 1 eV or more lies 0.22 eV higher.", "The polarisations' onsets lie close together: their spread, from where one reaches 1 per μm to where all do, is 0.06 eV.", "Up to 10 eV, the mean ε₂, smoothed by 0.1 eV, has peaks of 7.9 at 3.2 eV and 8.0 at 5.9 eV.", "The mean index rises by 0.3704 from 656 to 486 nm, for an Abbe number of 4.6, which doesn't count, since the crystal absorbs at or near those wavelengths.", "Sunlight (AM1.5G) offers 12.4 mA/cm² above the band gap of 2.10 eV, of which a film 500 nm thick on a mirror, with no reflection at its front, absorbs 4.2 by direct transitions. With only the radiative loss of a perfect absorber with that gap, a film's efficiency would be 6.9%. With so indirect a gap a real film also absorbs with a phonon's help, as silicon does, and could be far more efficient.", "If p, d or f levels of Te form a band edge, spin–orbit coupling mixes them, which can brighten a weak or forbidden transition, though not one that parity forbids. The 4f electrons of Tb are held in the core, so every transition from or to them is missing, and the real crystal can absorb light below these onsets. r²SCAN+rVV10 misplaces the f levels of La, so the transitions from or to them are unreliable.", "Spin–orbit coupling, which is left out, narrows the least direct gap by an estimated 0.12 eV, and may move the onsets by as much.", "The remaining notes are on the crystal's structure and ground state.", "The ground state's band edges weren't searched for again with spin–orbit coupling, so its gap with that may be too wide."]}, "run_times": {"this_property": ["Our DFT code, HSE06 single point with band energies (12 atoms, 3×3×3 k-mesh, bands at 7 k-points): 7.2 min on 16 vCPUs (Intel Xeon).", "Our DFT code, r²SCAN+rVV10 single point with independent-particle optics (12 atoms, 32 k-points, 16-point k-mesh for the optics, 190 bands, k·p interpolation between the k-points): 3.8 min on 4 vCPUs (Intel Xeon).", "Our DFT code, r²SCAN+rVV10 single point with independent-particle optics (12 atoms, 32 k-points, 1 k-point for the optics, 56 empty bands): 74 s on 4 vCPUs (Intel Xeon).", "Together these used 2.2 vCPU-hours."]}}